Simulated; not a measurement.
{"formula": "Nb2WCo9", "space_group": "P4/mmm", "property": "magnetic ground state among collinear orders", "method": {"name": "r²SCAN", "program": "dft", "known_error": "On metals of V to Ni other than oxides and halides in our tests, it told rightly whether a magnet has a net moment or is an antiferromagnet in 82 of 96, made strong magnets' net moments 14% too large on average, and gave moments to 13 of 22 that have no magnetic order. Its competing phases and elements may have used any of our builds. Put on one zero, their energies agreed within 0.13 meV per atom in nine of ten, but about one magnetic run in fifty ended in another state."}, "notes": ["The moments are spins alone, and a site's is that within a sphere whose radius is about 0.4 of its atom's shortest bond.", "A label such as Co1 counts that element's sites, in the structure's order.", "The values with spin–orbit coupling rest on a further run, with no atom moved and the spins started along c. All the others leave it out.", "Moments that are too large can reverse the polarisation's sign, as they do in iron.", "r²SCAN puts the magnetic metals Cr, Fe and Co too low in energy beside many of their compounds, so one that has been made can seem unstable, most of all where that element is among its competing phases.", "In our tests r²SCAN made most magnetic metals' net moments too large, a few by over half. A weak moment can be several times too large, and even a large one may not be real."], "caution": "Some of these results are doubtful; see the notes after them.", "structure": {"cell": {"a": 3.603, "c": 10.797}, "sites": [["Nb", "2g", 0, 0, 0.3323], ["W", "1a", 0, 0, 0], ["Co", "1c", 0.5, 0.5, 0], ["Co", "2e", 0, 0.5, 0.5], ["Co", "2h", 0.5, 0.5, 0.3306], ["Co", "4i", 0, 0.5, 0.1613]], "relaxed_in": "r²SCAN", "starting_structure": "a calculated one from the Alexandria database"}, "values": {"magnetic_order": "ferromagnetic", "kind_of_order_is_decided_in_this_method": true, "net_moment_μB_per_formula_unit": 4.45, "magnetisation_T": 0.37, "site_moments_μB": {"Nb": -0.31, "W": -0.26, "Co1": 0.69, "Co2": 0.83, "Co3": 0.75, "Co4": 0.64}, "spin_polarisation_at_fermi_level_percent": -86, "with_spin_orbit": {"sizes_of_spin_moments_μB": {"Nb": 0.31, "W": 0.27, "Co": {"from": 0.66, "to": 0.85}}, "net_spin_moment_μB_per_formula_unit": 4.57}, "without_it_on_the_same_k_points": {"sizes_of_spin_moments_μB": {"Nb": 0.31, "W": 0.27, "Co": {"from": 0.66, "to": 0.85}}, "net_spin_moment_μB_per_formula_unit": 4.56}, "list_of_orders": [{"order": "parallel spins", "energy_meV_per_magnetic_atom": 0}, {"order": "spins opposed in half of the Co1–Co4 pairs at 2.51 Å, all of the Co3–Nb pairs at 2.55 Å, none of the Co2–Co2 pairs at 2.55 Å and none of the Co3–Co4 pairs at 2.57 Å", "energy_meV_per_magnetic_atom": 5.6}, {"order": "spins opposed in none of the Co1–Co4 pairs at 2.51 Å, none of the Co2–Co2 pairs at 2.55 Å and all of the Co3–Co4 pairs at 2.57 Å (0.1 μB on Nb)", "energy_meV_per_magnetic_atom": 15.5}]}, "ground_state": {"method": "r²SCAN", "program": "dft", "energy_above_hull_meV_per_atom": 82}, "notes_on_the_results": {"notes": ["By their coarse meshes of k-points, the list's energies can be several meV off.", "The polarisation is averaged over about 0.1 eV, and is negative since it favours the minority spin.", "The opposed moments on Nb and W are too small to count in the order's name, and over 0.5 μB they would make it ferrimagnetic.", "This is the lowest state found from 35 collinear starts. The list's distances and energies, per Co, are from rougher runs with fewer k-points, on the structure relaxed from parallel spins. With the two compared states relaxed and with the full k-points, the best other state lies 5.0 meV per Co higher. The list leaves out further states, from +33 up."]}}